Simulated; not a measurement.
{"formula": "Sc3Cu2Cd", "space_group": "P4/mmm", "property": "relaxed structure and formation energy", "method": {"name": "r²SCAN", "program": "dft", "known_error": "On alloys and other crystals with few anions or none in our tests, it missed measured formation enthalpies by 0.05 eV per atom and volumes by 1.5% on average. Its competing phases and elements may have used any of our builds. Put on one zero, their energies agreed within 0.13 meV per atom in nine of ten, but about one magnetic run in fifty ended in another state."}, "notes": ["A learned potential took the relaxation's first steps, and DFT finished it. No distortion of lower symmetry was looked for, except any that an order of spins or orbitals brings, so the crystal may be unstable against one.", "The hull is built from a list of measured and predicted phases of these elements, in the same method. Most of those were relaxed by a learned potential and then loosely by DFT, which in a few left the potential's cell as it was.", "In our tests the cohesive energies of 22 transition metals missed by 0.4 eV per atom on average, and a compound carries its elements' errors in proportion.", "The states at the Fermi level are averaged over about 0.1 eV.", "A label such as Sc1 counts that element's sites, in the structure's order.", "The formation energy is relative to hcp Sc (ferromagnetic in r²SCAN, unlike the real metal; the moments lower that metal by about 40 meV per Sc atom), fcc Cu and hcp Cd.", "Our list of phases has no other structure of this formula, so none was compared."], "values": {"formation_energy_eV_per_atom": -0.285, "energy_above_hull_meV_per_atom": 2, "cohesive_energy_eV_per_atom": 3.78, "band_gap_eV": 0.0, "states_at_fermi_level_per_eV_per_atom": 0.64, "unenhanced_sommerfeld_coefficient_mJ_per_K2_per_mol_of_atoms": 1.51, "density_g_per_cm3": 5.58, "volume_Å3_per_atom": 18.56, "magnetic_order": "none", "dimensions_of_bonding": 3, "is_polar": false, "nearest_neighbours_Å": {"Sc–Cu": 2.79, "Sc–Cd": 3.07}, "neighbours": {"Sc1": "8 Cu at 2.82 Å and 6 Sc (2 at 3.18 and 4 at 3.27 Å)", "Sc2": "4 Cu at 2.79 Å, 4 Cd at 3.07 Å and 5 Sc (1 at 3.18 and 4 at 3.27 Å)", "Cu": "8 Sc (4 at 2.79 and 4 at 2.82 Å) and 5 Cu (1 at 3.24 and 4 at 3.27 Å)", "Cd": "8 Sc at 3.07 Å and 4 Cd at 3.27 Å"}, "shortest_distances_of_other_pairs_Å": {"Cu–Cd": 3.58}, "lowest_mixture_of_other_formulas": [{"formula": "Sc2CuCd", "space_group": "P4/mmm", "share_of_atoms": 0.667, "formation_energy_eV_per_atom": -0.297, "structure_is_from": "Alexandria"}, {"formula": "ScCu", "space_group": "Pm-3m", "share_of_atoms": 0.333, "formation_energy_eV_per_atom": -0.27, "structure_is_from": "the Materials Project"}], "energy_above_that_mixture_meV_per_atom": 2}, "structure": {"cell": {"a": 3.27, "c": 10.414}, "sites": [["Sc", "1a", 0, 0, 0], ["Sc", "2g", 0, 0, 0.3054], ["Cu", "2h", 0.5, 0.5, 0.1558], ["Cd", "1d", 0.5, 0.5, 0.5]], "relaxed_in": "r²SCAN", "before_relaxation": {"source": "a calculated one from the Alexandria database", "space_group": "P4/mmm", "cell": {"a": 3.262, "c": 10.684}, "sites": [["Sc", "1a", 0, 0, 0], ["Sc", "2g", 0, 0, 0.3042], ["Cu", "2h", 0.5, 0.5, 0.1552], ["Cd", "1d", 0.5, 0.5, 0.5]]}}, "notes_on_the_results": {"notes": ["The relaxed crystal is itself among the listed phases, one from OQMD.", "No lower state came from starting with parallel or opposed spins."]}, "run_times": {"relaxation_and_ground_state": ["The learned potential PET-MAD, first guess at the structure, which DFT may not use (6 atoms): 11 s on 4 vCPUs (AMD EPYC).", "r²SCAN single point, 11 runs: from 8 s (6 atoms, 288 k-points, spin-polarised, light settings) to 39 s (12 atoms, 144 k-points, spin-polarised, light settings) on 4 vCPUs, summing to 3.1 min.", "r²SCAN relaxation (6 atoms, 324 k-points, 5 steps): 13 s on 4 vCPUs (Intel Xeon).", "r²SCAN single point with band energies (6 atoms, 392 k-points, bands at 196 k-points): 16 s on 4 vCPUs (Intel Xeon).", "Together these used 15 vCPU-minutes."]}}